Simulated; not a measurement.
{"step": "Al(N(CH3)2)2* → Al(N(CH3)2)* + N(CH3)2*", "covered_by": "Al*, 12 in the cell, or 11.9 a nm²", "face": "RhAl(110)", "about": "Part of a network of reactions for the thermal atomic layer deposition of RhAl on itself. The slab was cut from the crystal at rev-vdW-DF2's lattice (a = 2.990 Å), and is 6.4 Å thick, with its lowest 50% of atoms held and Al and Rh outermost. In rev-vdW-DF2 it had the lowest surface energy of 8 endings of 5 low-index faces that aren't polar, each in its smallest cell, at chemical potentials midway between those of the film's equilibria with its two neighbouring solids. In rev-vdW-DF2's tests of this slab with Cl, CO and an adatom, a finer k-mesh than the energies' moved an energy of adsorption by up to 0.04 eV (2.3%), a wider cell (where the site was the same) by 0.009 eV (0.5%), and more held layers by 0.06 eV (3.7%), where the percentages are of those energies' mean size.", "method": "Plane-wave PAW DFT in our DFT code. rev-vdW-DF2 made the structures and vibrations, from starts that learned potentials proposed, and r²SCAN+rVV10, optB88-vdW and RPBE are single points on those structures. optB88-vdW is close kin to rev-vdW-DF2, so their agreement shows little. RPBE has no dispersion, so it binds large fragments too weakly, to the slab and to each other. A star marks what is adsorbed. Energies are electronic, with no zero-point energy unless they say so. PET-MAD ran with D3 dispersion. The slab is Al32Rh32, with its lowest 32 atoms held, in a cell of 1.01 nm² by 27.5 Å, with a dipole correction. Its k-mesh is 2×2 shifted for structures and 3×3 for energies, which are extrapolated from a Gaussian smearing of 0.2 eV. Each energy had a search for lower electronic states. rev-vdW-DF2's also tested for a magnet, and the other methods have spin only where it found one. In a bond or a structure the slab's atoms are marked (s) and the layer's (l), and z is from the slab's highest atom under the layer alone. Atoms count as bonded within 1.22 times the sum of their covalent radii plus 0.1 Å, and hollows of different stacking aren't told apart. Wavenumbers are with the slab held still, so by the reduced mass the stretch of a bond to one of its atoms is too low, by up to about half where that atom is much the lighter. The layer is held still too, so the stretch of a heavy atom's bond to one of its light atoms can be several times too low. The layer serves as the surface. Its atoms stay near their places in the lowest arrangement found in which all touch the slab, and none of the slab's moves by over about 1.8 Å. Each energy is taken against that layer alone. Whatever the equation names is added to the whole layer. Whether such a layer would form, or last at a process's temperature, isn't tested here. Each reactant and product is at its lowest found, in a cell of its own with the whole layer.", "the_layer_alone_in_rev-vdW-DF2": {"copies_by_their_bonds": {"Al to 2 Al and 2 Rh": 8, "Al to 2 Al": 4}, "contacts_of_bonding_length_between_copies": {"Al–Al": 20}}, "search": "The learned potential PET-MAD began 18 scans and 40 guesses with the bonds half made, and refined the lowest. DFT tried 3 of its lowest paths, and a lower one may exist. Moves between sites are taken to be faster than the step.", "known_errors": ["Against 15 barriers of small molecules on Ru, Rh, Ir and NiAl, derived from measurements (three are those of functionals that match molecular beams, one of them RPBE), the mean absolute error was 0.41 eV (46% of the mean size) in rev-vdW-DF2, 0.50 (55%) in r²SCAN+rVV10, 0.35 (39%) in optB88-vdW and 0.16 (18%) in RPBE. On average rev-vdW-DF2 put the 7 from the gas 0.56 eV (77%) too low, the 5 splittings on the surface 0.29 eV (31%) too low and the 3 recombinations 0.28 eV (22%) too high. In rev-vdW-DF2, 29 differences between them of over 0.2 eV (0.87 on average) were 58% off, and 86% had the right sign. So rev-vdW-DF2 missed our pass mark (0.2 eV and 25%, with differences under 50% off and 85% right in sign). RPBE met it. Trends between faces are barely tested. No measured case had a halogen, a precursor or a large ligand, or was on Mo or a silicide.", "In all 26 whole reactions that were checked against tabulated enthalpies (of metal halides, carbonyls and RuO₄), all four methods put the way from the gaseous precursor to the film too far uphill, by a mean 1.6 to 1.9 eV a molecule (47% to 57% of the mean size). Their spread doesn't show this error, and how it's shared among the steps is unknown.", "That check is of clean faces. Among spectators only two values were checked, water's binding among O on Ru and CO's barrier to burning among O on Rh (with 0.44 of a layer, against the measured 0.5), and the mean absolute error was 0.18 eV (20% of the mean size) in rev-vdW-DF2, 0.33 (37%) in r²SCAN+rVV10, 0.18 (21%) in optB88-vdW and 0.27 (30%) in RPBE. These are too few for a pass.", "A lower arrangement may exist. A fragment that is no step's reactant has seldom had such a start.", "Of 161 random states and tops on covered faces, a search twice as long from another seed found one lower by over 0.1 eV for 29 (18%), by 1.12 eV at most, and only a higher one for 25. It found one for 1 of the 2 that had none.", "In 14 random cases with no spin in the narrower cells, VASP's r²SCAN+rVV10 gave the saddles' heights over their two ends within 0.008 eV of this program's on average (1.0% of their mean size), and 0.04 eV at worst."], "outcome": "The top is a saddle that was converged on DFT's forces, with a negative curvature along its mode. DFT relaxations from its two sides gave the structures before and after it. Those could stop at 0.05 eV/Å, so either may be a shelf and no true minimum.", "top_above_the_reactants_eV": {"covered": {"rev-vdW-DF2": 0.77, "r²SCAN+rVV10": 0.85, "optB88-vdW": 0.87, "RPBE": 1.0, "range": "0.23 eV, 26% of their mean size (0.10 eV without RPBE)"}, "clean": {"rev-vdW-DF2": 0.77, "r²SCAN+rVV10": 0.7, "optB88-vdW": 0.82, "RPBE": 0.62}}, "top_above_the_products_eV": {"covered": {"rev-vdW-DF2": 1.07, "r²SCAN+rVV10": 1.26, "optB88-vdW": 1.02, "RPBE": 1.11, "range": "0.24 eV, 22% of their mean size (0.24 eV without RPBE)"}, "clean": {"rev-vdW-DF2": 0.36, "r²SCAN+rVV10": 0.39, "optB88-vdW": 0.31, "RPBE": 0.41}}, "reaction_energy_eV": {"covered": {"rev-vdW-DF2": -0.3, "r²SCAN+rVV10": -0.41, "optB88-vdW": -0.15, "RPBE": -0.11, "range": "0.30 eV, 124% of their mean size (0.26 eV without RPBE)", "signs": "agree"}, "clean": {"rev-vdW-DF2": 0.41, "r²SCAN+rVV10": 0.31, "optB88-vdW": 0.51, "RPBE": 0.2}}, "rise_of_the_top_from_the_clean_face_eV": {"rev-vdW-DF2": 0.4, "r²SCAN+rVV10": 0.54, "optB88-vdW": 0.43, "RPBE": 0.39, "range": "0.15 eV, 34% of their mean size (0.14 eV without RPBE)", "signs": "agree"}, "rates": {"about": "By transition-state theory, at kT/h over the highest in free energy of the top and the two sides, with no tunnelling, diffusion or count of equivalent paths. Where two fragments meet, a constant is per site, and is to be multiplied by both coverages. The adsorbate's atoms vibrate harmonically on a rigid slab, with imaginary modes and those under 50 cm⁻¹ raised to that, which understates the entropy of what is loosely bound. They leave out the layer's own vibrations and the entropy of its arrangements.", "°C": [200, 300, 400], "forward": {"rev-vdW-DF2_zero_point_change_to_the_top_eV": -0.05, "rev-vdW-DF2_prefactor_over_the_top_at_300_°C_per_s": "3.5e+12", "log10_rate_constant_per_s": {"rev-vdW-DF2": [4.8, 6.2, 7.2], "r²SCAN+rVV10": [4.0, 5.6, 6.6], "optB88-vdW": [3.8, 5.3, 6.4], "RPBE": [2.3, 4.1, 5.4], "range": [2.5, 2.1, 1.8], "range_without_RPBE": [1.0, 0.9, 0.8]}}, "backward": {"rev-vdW-DF2_zero_point_change_to_the_top_eV": -0.04, "rev-vdW-DF2_prefactor_over_the_top_at_300_°C_per_s": "1.2e+13", "log10_rate_constant_per_s": {"rev-vdW-DF2": [2.1, 4.0, 5.4], "r²SCAN+rVV10": [0.1, 2.4, 4.0], "optB88-vdW": [2.6, 4.5, 5.8], "RPBE": [1.6, 3.7, 5.1], "range": [2.5, 2.1, 1.8], "range_without_RPBE": [2.5, 2.1, 1.8]}}}, "in_rev-vdW-DF2": {"apart": {"Al(N(CH3)2)2*": "Al to 4 Al; N to 1 Al (×2)", "Al(N(CH3)2)*": "Al to 5 Al; N to 1 Al", "N(CH3)2*": "N to 2 Al"}, "along_the_path": {"before": {"eV_against_the_top_on_the_structures_mesh": -0.52, "parting_Al1–N6_Å": 2.02, "bonded": "Al to 5 Al; N to 1 Al (×2)"}, "top": {"eV_against_the_top_on_the_structures_mesh": 0.0, "parting_Al1–N6_Å": 2.99, "bonded": "Al to 5 Al; N to 1 Al (×2)"}, "after": {"eV_against_the_top_on_the_structures_mesh": -0.77, "parting_Al1–N6_Å": 3.84, "bonded": "Al to 5 Al; N to 2 Al; N to 1 Al"}}, "at_the_top": {"bonds_to_the_slab_Å": {"Al1–Al(l)": [2.63, 2.65, 2.74, 2.84, 2.9], "N6–Al(l)": [1.89], "N15–Al(l)": [2.06]}, "own_bonds_Å": {"C2–N6": 1.46, "N6–C7": 1.46, "Al1–N15": 2.0, "C11–N15": 1.48, "N15–C16": 1.48}, "bader_charge_e": -1.09, "bader_charges_e": {"Al1": 0.61, "C2": 0.31, "N6": -1.39, "C7": 0.33, "C11": 0.3, "N15": -1.49, "C16": 0.3}, "work_function_eV": {"the_layer_alone": 4.58, "with_it": 3.57}, "wavenumbers_cm-1": "136i 88 91 95 107 128 167 175 197 215 228 233 245 251 272 280 287 322 377 483 495 889 921 1020 1033 1062 1079 1103 1104 1127 1137 1203 1209 1383 1384 1401 1406 1408 1414 1422 1430 1437 1440 1449 1456 2849 2859 2892 2894 2896 2906 2942 2949 2952 2958 2992 3003", "structure_Å": "Al1 0.00 0.00 3.33; C2 3.42 -1.20 4.54; H3 4.51 -1.14 4.76; H4 3.28 -2.02 3.83; H5 2.90 -1.46 5.48; N6 2.91 0.06 4.00; C7 2.98 1.11 5.00; H8 2.44 2.01 4.68; H9 4.02 1.41 5.23; H10 2.53 0.76 5.95; C11 0.03 -1.89 5.67; H12 0.80 -2.41 5.08; H13 -0.55 -2.65 6.22; H14 0.53 -1.24 6.41; N15 -0.84 -1.10 4.78; C16 -1.89 -0.44 5.58; H17 -1.44 0.22 6.34; H18 -2.54 0.16 4.93; H19 -2.51 -1.20 6.10; Al(l) -0.61 2.51 2.13; Al(l) 1.05 -2.14 1.98; Al(l) -1.52 -2.13 3.13; Al(l) 2.63 0.27 2.14; Al(l) -2.23 0.31 1.92"}}, "run_times": ["a search for a fragment's layers with the learned potential PET-MAD (84 atoms): 952 s on 16 vCPUs (AMD EPYC).", "anneals by molecular dynamics, and relaxations with a learned potential, and not DFT (76 atoms): 121 s on one shared H100.", "relaxations with a learned potential, and not DFT (76 atoms): 1 s on one shared H100.", "rev-vdW-DF2 relaxation of a slab in our DFT code, 5 runs (76 atoms): 30 to 59 s each on 16 vCPUs (AMD EPYC).", "rev-vdW-DF2 single point on a slab in our DFT code, with a search for lower electronic states, 4 runs (76 to 95 atoms): 19 to 546 s each on 16 vCPUs (AMD EPYC, Intel Xeon).", "a search for a fragment's poses with the learned potential PET-MAD (95 atoms): 1,116 s on 16 vCPUs (Intel Xeon).", "a search for a step's saddles with the learned potential PET-MAD (95 atoms): 1,643 s on 16 vCPUs (Intel Xeon).", "rev-vdW-DF2 search for a saddle and its ends in our DFT code, with the learned potential PET-MAD choosing the steps (95 atoms): 1,273 s on 16 vCPUs (Intel Xeon).", "r²SCAN+rVV10 single point on a slab in our DFT code, with a search for lower electronic states, 2 runs (76 to 95 atoms): 136 to 290 s each on 16 vCPUs (AMD EPYC, Intel Xeon).", "optB88-vdW single point on a slab in our DFT code, with a search for lower electronic states, 2 runs (76 to 95 atoms): 40 to 207 s each on 16 vCPUs (AMD EPYC, Intel Xeon).", "RPBE single point on a slab in our DFT code, with a search for lower electronic states, 2 runs (76 to 95 atoms): 32 to 63 s each on 16 vCPUs (AMD EPYC, Intel Xeon).", "rev-vdW-DF2 force constants of an adsorbate by finite differences in our DFT code, 4 runs (95 atoms): 271 to 922 s each on 16 vCPUs (AMD EPYC, Intel Xeon)."]}